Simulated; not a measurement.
{"formula": "FeInTeO6", "space_group": "P4_2nm", "property": "piezoelectric response", "method": {"name": "r²SCAN+U (U = 2.5 eV on Fe), from the Berry phases and stresses of strained cells, the Born charges and the vibrations at Γ, at 0 K, with those charges from Berry phases, and with the electronic permittivity in HSE06, in its magnetic order and averaged over that order's domains", "program": "dft", "known_error": "In our tests of r²SCAN on three crystals like wurtzite, d₃₃ was 2 to 20% from the measured one, and a soft crystal's coefficients, or those whose electrons' and atoms' parts largely cancel, can be much further off; none of those tests was on a magnet."}, "notes": ["Perturbation theory here doesn't take r²SCAN with spin, so the electronic permittivity, on which k² and g rest in part, is HSE06's. In our tests HSE06's electronic permittivity was 5% below the measured one in MnO, and 7 to 25% below PBEsol+U's in four oxides.", "The coefficients are the independent ones of one structural domain, in Voigt's notation, with x along a and y in the plane of a and b. e is for a held strain, and d for a free crystal. Both change sign in the inverted crystal.", "The values leave out spin–orbit coupling.", "The remaining notes are on the crystal's structure and ground state.", "In our tests on oxides, the gap in r²SCAN with a U missed measured ones by 0.5 eV on average, and was about as often too wide as too narrow.", "r²SCAN+U can choose the wrong magnetic order, or give one to a crystal that really has none."], "caution": "Some of these results are doubtful; see the notes after them.", "values": {"largest_longitudinal_e_C_per_m2": 0.12, "largest_longitudinal_d_pC_per_N": 0.7, "largest_shear_d_pC_per_N": 1.9, "size_of_hydrostatic_d_pC_per_N": 0.0, "largest_longitudinal_g_mV_m_per_N": 5.8, "largest_thickness_coupling_k2_percent": 0.0, "largest_shear_thickness_coupling_k2_percent": 0.2, "largest_clamped_film_e31f_C_per_m2": 0.2, "largest_harvesting_figure_GPa": 0.33, "e_C_per_m2": {"e15": -0.16, "e31": -0.02, "e33": 0.04}, "d_pC_per_N": {"d15": -1.9, "d31": -0.1, "d33": 0.2}, "elastic_constants_GPa": {"C11": 247, "C12": 164, "C13": 137, "C33": 397, "C44": 83.6, "C66": 170}}, "structure": {"cell": {"a": 4.716, "c": 9.378}, "sites": [["Fe", "2a", 0, 0, 0], ["In", "2a", 0, 0, 0.3302], ["Te", "2a", 0, 0, 0.6645], ["O", "4c", 0.182, 0.182, 0.8249], ["O", "4c", 0.1966, 0.1966, 0.5135], ["O", "4c", 0.2101, 0.2101, 0.1571]], "relaxed_in": "r²SCAN+U (U = 2.5 eV on Fe)", "starting_structure": "a calculated one from the Alexandria database"}, "ground_state": {"method": "r²SCAN+U", "program": "dft", "energy_above_hull_meV_per_atom": 25, "magnetic_order": "antiferromagnetic"}, "notes_on_the_results": {"notes": ["The longitudinal e is largest in size along any direction 57° from c, at −0.12 C/m². Of that, +0.02 comes from the electrons with the atoms held, and −0.14 from the atoms' shifts, to which the vibration at 588 cm⁻¹ (96% O, by kinetic energy) gives −0.19.", "A plate's most nearly longitudinal thickness vibration has a coupling k² of under 0.1%, however the plate is cut. A shear thickness vibration's k² is up to 0.2%, with the normal along any direction normal to c. Its motion is along (x, y, z) = (0.00, 0.00, 1.00) if the normal lies along x, with an e of 0.16 C/m² in size and a stiffness at zero field of 83.6 GPa. The static permittivity along that normal is 14.9.", "In a film that its substrate holds in the plane, the transverse coefficient e₃₁,f, which is the charge on its faces for a stretch in the plane, is up to 0.20 C/m² in size, with the film's normal along any direction 60° from c. With that normal, e₃₁,f is +0.20 C/m² for a stretch along (x, y, z) = (−0.49, 0.00, 0.87) if the normal lies between x and z, against +0.04 for one across that. Of the +0.20, −0.03 comes from the electrons with the atoms held, and +0.23 from the atoms' shifts, to which the vibration at 588 cm⁻¹ (96% O, by kinetic energy) gives +0.30. The harvesting figure e₃₁,f²/ε is up to 0.33 GPa, with the normal along any direction 60° from c, where the film's relative permittivity is 14.3.", "In size, the largest longitudinal d is 0.7 pC/N, along any direction 56° from c. The largest voltage coefficient g of a plate with electrodes on its faces, which is d over the free crystal's permittivity, both along its normal, is 5.8 mV m/N, along any direction 55° from c. The largest shear coefficient of any cut is 1.9 pC/N in size, with the field along any direction normal to c, and the shear in a plane that contains the field. The hydrostatic coefficient, which is the polarisation that an equal pressure on all sides gives, is 0.0 pC/N in size. For a field along the polar axis, in whichever sense gives the larger result, the least of the three principal strain coefficients is −0.1 pC/N. That is no further from zero than its error of 0.8 pC/N, so its sign isn't settled.", "For comparison, the crystal was relaxed again and calculated wholly in PBEsol, with a U of 3.5 eV on Fe. Its volume there is 0.4% larger. Its gap on the k-mesh is then 1.46 eV. That gives a largest longitudinal e of 0.10 C/m² and d of 0.7 pC/N. That relaxation, and any run in PBEsol with phonons or Berry phases, count in this record's times, but not in its values."]}, "run_times": {"this_property": ["r²SCAN+U finite-difference Γ-point phonons with their ground state (36 atoms, 32 k-points, spin-polarised): 8.8 min on 16 vCPUs (AMD EPYC).", "r²SCAN+U single point with Berry-phase polarisation, 64 runs (36 atoms, 54 k-points, spin-polarised): 22 s to 2.1 min each on 16 vCPUs, summing to 75 min.", "HSE06 single point (36 atoms, 12 k-points, spin-polarised): 96 s on 16 vCPUs (Intel Xeon).", "HSE06 DFPT permittivity and Born charges with their ground state (36 atoms, 12 k-points, further k-points of its own for the field's response, spin-polarised): 12 min on 32 vCPUs (Intel Xeon).", "PBEsol+U single point (36 atoms, 24 k-points, spin-polarised): 42 s on 4 vCPUs (AMD EPYC).", "PBEsol+U single point (36 atoms, 90 k-points, spin-polarised): 43 s on 16 vCPUs (AMD EPYC).", "PBEsol+U relaxation (36 atoms, 24 k-points, spin-polarised, 5 steps): 23 s on 16 vCPUs (AMD EPYC).", "PBEsol+U single point with band energies, 2 runs (36 atoms, 90 k-points, spin-polarised): 48 s (bands at 5 k-points) and 51 s (bands at 66 k-points) on 16 vCPUs (AMD EPYC).", "PBEsol+U DFPT Γ-point phonons, permittivity and Born charges with their ground state (36 atoms, 60 k-points, further k-points of its own for the field's response, spin-polarised): 22 min on 16 vCPUs (Intel Xeon).", "PBEsol+U single point with Berry-phase polarisation, 9 runs (36 atoms, 112 k-points, spin-polarised): 58 s to 3.2 min each on 16 vCPUs (Intel Xeon), summing to 16 min.", "Together these used 40 vCPU-hours."]}}